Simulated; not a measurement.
{"case": "Pd in place of W at the interface of WSi₂(110) on Si(111)", "method": "The results below are calculated by density functional theory, and not measured. Each follows the name of its functional. The learned potential PET-MAD relaxed 189 starting structures. From its lowest and undistorted sites, r²SCAN in our DFT code (PAW, 500 eV, Gaussian smearing of 0.1 eV) relaxed 16 to 0.02 eV/Å on a shifted 3×3 k-mesh, and gave the listed sites' values on 6×6. The slab has a dipole correction. Its two ends are held, at the distance that PET-MAD's relaxation or else the clean cell gave, unless r²SCAN's stress across it was over 0.3 GPa and so reset that. HSE06, also in our DFT code, ran on the whole cell at r²SCAN's structures. Its value is its difference from r²SCAN on 4×4, added to r²SCAN's. Taking that on 3×3 instead moves the energies and shifts that are given by up to 0.02 eV. For 4 of HSE06's sites our DFT code warned that a state with a gap or unpaired electrons might lie lower, which wasn't pursued. Band edges are the bulk crystal's in the same functional, placed in the cell by the potential at its atoms. For the lower density, only each region's lowest site, and any undistorted rival of a distorted one, were relaxed again by r²SCAN in a wider cell, with spin where they had it and values on 3×3. The meshes leave a change of under about 0.03 eV between the densities unresolved. A site has spin only where a moment is given. Nothing has spin–orbit coupling.", "check_against_measurements": "This method failed its check against measurements: r²SCAN missed 14 segregation and partition energies at silicides and germanides by 0.46 eV (root mean square), against 0.28 eV for guessing zero, though nearly all of those rest on one study each and about half weren't at equilibrium. Its shifts at the lowest site missed 22 measured changes in the effective barrier, mostly at unknown densities of dopant, by 0.26 eV, against 0.29 eV for guessing no change, and had the right sign for only 11 of the 15 that were 0.1 eV or more. No measurement tested the segregation energy from the semiconductor's interior, which site is lowest, the barriers themselves, or any value in HSE06 or at the lower density.", "numerical_checks": "In 24 cases at contacts, r²SCAN single points in VASP came within 0.08 eV of our DFT code's for one segregation energy each and any shift, and a finer k-mesh moved those by up to 0.04 eV. A longer search found no lower site for that energy but for a form of Se in Si that only a dense sheet can take. A slab thinner by a fifth moved four dopants' energies at one contact by up to 0.07 eV from the semiconductor's interior and 0.13 eV from the metal's.", "limits": "This is one ordered interface at 0 K, with one dopant atom in each cell. It has no steps, dislocations, vacancies, clusters or second phases, which can dominate a real sample, and nothing tests whether so much of the dopant would dissolve.", "interface": "Calculated figures here are r²SCAN's, unless another method is named. WSi₂ (C11b, space group I4/mmm, with a = 3.21 and c = 7.80 Å before straining) is laid with its (110) face on Si(111), and its [0 0 1] direction along the semiconductor's [1 −1 0]. The semiconductor has r²SCAN's own lattice, and the contact is strained to fit it, by −1.3% along that direction and −2.1% across it. That leaves it under a mean compression of 7.7 GPa, which a relaxed film lacks. That stress raises a dopant's energy inside the contact by about 0.24 eV for each 5 Å³ that it adds, and does the opposite for one that shrinks the crystal. This orientation was picked because it fits a small cell, and needn't be the one in which a real film grows. The Si ends in a plane of 4 Si, with 1 bond between those atoms. The next plane has 1 Si, and the one over it 6 Si and 3 W. At the interface, 1 Si lies off the contact's own sites, and is counted with it. The bonds from the semiconductor to the contact, up to 1.2 times the sum of the covalent radii, are 4 Si–W of 2.58 to 2.68 Å and 3 Si–Si of 2.31 to 2.55 Å. The slab has 29 Å of the semiconductor under 16 Å of the contact. The contact's far face is held on the strained crystal's sites, and is bare. Hydrogen closes every bond of the semiconductor's far face. The learned potential PET-MAD searched over where each crystal ends and how the two lie, with single atoms of W and Si added or removed, and r²SCAN relaxed 7 of its lowest structures. The lowest of those was taken. Short anneals with that potential then found no lower arrangement of the same atoms. The search may have missed a lower structure, and kept only abrupt ones, so any mixing or further reaction of the two crystals is left out. The structure wasn't compared with a measured one.", "definitions": "The segregation energy is that of the cell with Pd on the lowest site found at the interface, less that with it on the lowest found in one side's interior, both in place of W. It is negative where the dopant prefers the interface, which reaches from about 2.5 Å under the boundary to 3.3 Å over it. The boundary is the height at which Si, below, meets WSi₂. The energies in sites count from that lowest site at the interface. Every cell is neutral and has one dopant, so in an interior too the dopants form a sheet. Its carriers can pass to the other side, 1 to 2 nm away, so that reference isn't a bulk crystal's at a set Fermi level. The shift is the doped cell's barrier for electrons less the clean cell's, from the electrostatic potential at the deep atoms of each side, so that it includes any band bending in the first 1 to 2 nm. The barrier for holes changes by as much the other way. A barrier lies between the Fermi level and a band edge of bulk Si, and is negative where the Fermi level is in that band. Pd was also tried in place of Si or as an interstitial, with DFT only where the potential put that near the lowest. Sites that replace different atoms are compared at the chemical potentials that the crystals Si and WSi₂ set.", "warnings": ["Some of these results are doubtful; see the notes after them."], "dopant_density_in_1e14_per_cm2": 1.95, "segregation_energy_eV": {"from the interior of WSi₂": {"r2SCAN": -1.3, "HSE06": -1.28}}, "electron_barrier_shift_eV": {"r2SCAN": 0.0, "HSE06": -0.01}, "lowest_site_at_the_interface": {"relaxed_in": "r2SCAN", "place": "the second atomic layer of WSi₂", "sort": "in place of W", "height_over_the_boundary_A": 2.4, "neighbours": "9 Si at 2.46 to 2.71 Å and 2 W at 2.98 to 3.05 Å", "replaces_atom": 103, "moved_off_that_site_A": 0.4, "largest_move_of_another_atom_A": 0.6}, "barriers_eV": {"r2SCAN": {"clean": {"for electrons": 0.31, "for holes": 0.47}, "doped": {"for electrons": 0.31, "for holes": 0.47}}, "HSE06": {"clean": {"for electrons": 0.44, "for holes": 0.72}, "doped": {"for electrons": 0.43, "for holes": 0.73}}}, "at_a_lower_density_in_r2SCAN": {"dopant_density_in_1e14_per_cm2": 0.49, "segregation_energy_eV": {"from the interior of WSi₂": -1.2}, "electron_barrier_shift_eV": -0.03, "neighbours_at_the_interface": "9 Si at 2.46 to 2.89 Å and 2 W at 3.02 to 3.05 Å"}, "over_all_sorts_of_site_in_r2SCAN": {"lowest_sort": {"at the interface": "in place of Si", "inside Si": "as an interstitial", "inside WSi₂": "in place of W"}, "segregation_energy_eV": {"from the interior of Si": -2.12, "from the interior of WSi₂": -2.7}, "electron_barrier_shift_eV": -0.04}, "sites": [{"relaxed_in": "r2SCAN", "place": "the interior of Si", "sort": "as an interstitial", "height_over_the_boundary_A": -15.2, "neighbours": "7 Si at 2.39 to 2.71 Å", "counts_as_the_interface": false, "energy_eV": {"r2SCAN": 0.72}}, {"relaxed_in": "r2SCAN", "place": "the first atomic layer of WSi₂", "sort": "in place of Si", "height_over_the_boundary_A": 0.1, "neighbours": "7 Si at 2.40 to 2.77 Å and 2 W at 3.00 to 3.10 Å", "replaces_atom": 76, "counts_as_the_interface": true, "energy_eV": {"r2SCAN": -1.4, "HSE06": -1.3}, "electron_barrier_shift_eV": {"r2SCAN": -0.04, "HSE06": -0.05}}, {"relaxed_in": "r2SCAN", "place": "the second atomic layer of WSi₂", "sort": "in place of W", "height_over_the_boundary_A": 2.4, "neighbours": "9 Si at 2.46 to 2.71 Å and 2 W at 2.98 to 3.05 Å", "replaces_atom": 103, "moved_off_that_site_A": 0.4, "largest_move_of_another_atom_A": 0.6, "counts_as_the_interface": true, "energy_eV": {"r2SCAN": 0.0, "HSE06": 0.0}, "electron_barrier_shift_eV": {"r2SCAN": 0.0, "HSE06": -0.01}}, {"relaxed_in": "r2SCAN", "place": "the second atomic layer of WSi₂", "sort": "in place of W", "height_over_the_boundary_A": 2.4, "neighbours": "9 Si at 2.45 to 2.80 Å and 2 W at 2.99 to 3.04 Å", "replaces_atom": 85, "counts_as_the_interface": true, "energy_eV": {"r2SCAN": 0.06}, "electron_barrier_shift_eV": {"r2SCAN": -0.01}}, {"relaxed_in": "r2SCAN", "place": "the second atomic layer of WSi₂", "sort": "in place of W", "height_over_the_boundary_A": 2.4, "neighbours": "8 Si at 2.43 to 2.72 Å and 2 W at 3.00 to 3.01 Å", "replaces_atom": 94, "counts_as_the_interface": true, "energy_eV": {"r2SCAN": 0.03, "HSE06": 0.04}, "electron_barrier_shift_eV": {"r2SCAN": -0.03, "HSE06": 0.0}}, {"relaxed_in": "r2SCAN", "place": "the interior of WSi₂", "sort": "in place of W", "height_over_the_boundary_A": 8.9, "neighbours": "10 Si at 2.57 to 2.70 Å and 4 W at 3.18 to 3.25 Å", "replaces_atom": 125, "counts_as_the_interface": false, "energy_eV": {"r2SCAN": 1.3, "HSE06": 1.28}}], "change_in_an_electrons_potential_energy": {"about": "In r²SCAN, with the dopant on that lowest site: the median over the other atoms in slices of 4 Å, against the deep atoms of Si.", "height_over_the_boundary_A": [-29, -26, -22, -17, -13, -10, -6, -2, 2, 6, 10, 15], "eV": [0.0, 0.0, 0.0, 0.0, 0.0, 0.0, 0.01, -0.06, -0.24, -0.05, -0.01, 0.01]}, "structures": {"about": "Cartesian positions in Å, both relaxed in r²SCAN. The doped one has the lowest site at the interface, and began as the clean one with that atom replaced. Atoms count from 1.", "cell": [[7.6993, 0.0, 0.0], [-3.8496, 6.6678, 0.0], [0.0, 0.0, 59.8041]], "boundary_z": 37.51, "held_atoms": [1, 2, 8, 9, 15, 16, 22, 23, 29, 30, 31, 32, 119, 120, 121, 122, 123, 124, 131, 132, 133, 134, 135, 136, 143, 144, 145, 146, 147, 148], "clean": ["Si -1.917 3.328 7.995", "Si 0.008 4.440 8.755", "Si 0.008 4.440 11.109", "Si 1.932 5.551 11.896", "Si 1.933 5.552 14.252", "Si -3.842 6.663 15.039", "Si -3.842 6.663 17.396", "Si -3.842 6.662 7.995", "Si 1.932 1.106 8.755", "Si 1.933 1.106 11.110", "Si 3.857 2.218 11.896", "Si 3.858 2.218 14.252", "Si -1.917 3.329 15.039", "Si -1.917 3.329 17.396", "Si 1.932 3.329 7.995", "Si 3.857 4.440 8.755", "Si 3.858 4.440 11.109", "Si -1.917 5.551 11.896", "Si -1.917 5.551 14.253", "Si 0.007 6.663 15.038", "Si 0.007 6.663 17.396", "Si 0.008 6.662 7.995", "Si 5.782 1.106 8.755", "Si 5.782 1.106 11.109", "Si 0.008 2.217 11.896", "Si 0.008 2.218 14.253", "Si 1.932 3.329 15.038", "Si 1.933 3.330 17.395", "H -1.917 3.329 6.500", "H -3.842 6.662 6.500", "H 1.932 3.328 6.500", "H 0.008 6.662 6.501", "Si 1.932 1.108 18.181", "Si 1.932 1.109 20.538", "Si 3.856 2.219 21.325", "Si 3.856 2.220 23.683", "Si -1.920 3.335 24.466", "Si -1.922 3.340 26.822", "Si 0.005 4.444 27.613", "Si 0.004 4.445 29.971", "Si 1.911 5.591 30.746", "Si 0.008 4.441 18.181", "Si 0.008 4.441 20.538", "Si 1.933 5.551 21.326", "Si 1.934 5.550 23.684", "Si -3.841 6.664 24.466", "Si -3.839 6.664 26.823", "Si 1.939 1.096 27.619", "Si 1.947 1.082 29.980", "Si 3.867 2.220 30.745", "Si 5.781 1.107 18.183", "Si 5.781 1.106 20.540", "Si 0.006 2.219 21.325", "Si 0.005 2.219 23.682", "Si 1.929 3.327 24.472", "Si 1.927 3.322 26.831", "Si 3.845 4.443 27.612", "Si 3.831 4.445 29.969", "Si -1.938 5.519 30.772", "Si 3.857 4.441 18.181", "Si 3.858 4.441 20.538", "Si -1.917 5.554 21.322", "Si -1.915 5.556 23.678", "Si 0.010 6.665 24.467", "Si 0.015 6.665 26.824", "Si 5.789 1.119 27.599", "Si 5.799 1.132 29.952", "Si 0.038 2.221 30.750", "Si 1.887 5.627 33.102", "Si 3.840 6.669 33.913", "Si 0.003 0.014 36.265", "Si 1.736 1.448 37.127", "Si 3.879 2.216 33.101", "Si -1.852 3.227 33.946", "Si 5.869 3.005 36.316", "Si -1.022 5.406 37.786", "Si -1.982 5.466 33.137", "Si -0.116 6.657 33.881", "Si 3.622 0.244 36.222", "Si 5.636 0.777 37.225", "Si 0.079 2.212 33.105", "Si 1.988 3.411 33.840", "Si 2.189 3.600 36.156", "Si 4.218 4.480 37.154", "W 4.984 4.603 39.635", "Si 6.257 2.342 39.584", "Si 7.537 0.152 39.631", "W -0.789 5.693 41.884", "Si 0.506 3.461 41.922", "Si 1.779 1.257 41.906", "W 4.990 0.140 44.168", "Si 2.429 4.581 44.174", "Si 3.705 2.371 44.167", "W 4.986 0.156 39.662", "Si 2.445 4.592 39.517", "Si 3.716 2.389 39.593", "W 6.929 1.263 41.903", "Si 4.345 5.689 41.867", "Si 5.622 3.474 41.872", "W 1.144 2.364 44.180", "Si 2.430 0.133 44.178", "Si -0.146 4.594 44.178", "W 1.142 2.345 39.577", "Si 2.429 0.196 39.635", "Si -0.050 4.551 39.697", "W 3.051 3.469 41.887", "Si 4.354 1.252 41.869", "Si 1.788 5.704 41.866", "W 4.992 4.586 44.171", "Si 6.277 2.358 44.178", "Si 7.554 0.147 44.171", "Si 0.308 3.476 37.419", "W 6.917 1.253 46.458", "Si 4.354 5.692 46.459", "Si 5.630 3.482 46.459", "W 1.144 2.364 48.740", "Si 2.431 0.135 48.746", "Si -0.143 4.594 48.747", "W 3.069 3.476 51.020", "Si 4.356 1.247 51.020", "Si 1.782 5.705 51.020", "W 4.994 4.587 53.304", "Si 6.281 2.358 53.304", "Si 7.556 0.148 53.304", "W 3.068 3.476 46.458", "Si 4.355 1.247 46.457", "Si 1.781 5.705 46.459", "W 4.994 4.587 48.739", "Si 6.280 2.358 48.745", "Si 7.556 0.148 48.746", "W -0.780 5.698 51.020", "Si 0.507 3.469 51.020", "Si 1.782 1.260 51.020", "W 4.994 0.142 53.304", "Si 2.431 4.580 53.304", "Si 3.707 2.371 53.304", "W -0.782 5.699 46.459", "Si 0.505 3.470 46.463", "Si 1.782 1.258 46.463", "W 4.994 0.142 48.739", "Si 2.431 4.580 48.745", "Si 3.706 2.371 48.745", "W 6.919 1.253 51.020", "Si 4.356 5.692 51.020", "Si 5.632 3.482 51.020", "W 1.144 2.364 53.304", "Si 2.431 0.135 53.304", "Si -0.143 4.593 53.304"], "doped": ["Si -1.917 3.328 7.835", "Si 0.008 4.440 8.595", "Si -0.009 4.398 10.951", "Si 1.914 5.504 11.740", "Si 1.900 5.471 14.099", "Si -3.877 6.577 14.888", "Si -3.891 6.543 17.247", "Si -3.842 6.662 7.835", "Si 1.932 1.106 8.595", "Si 1.916 1.064 10.952", "Si 3.838 2.171 11.741", "Si 3.825 2.137 14.099", "Si -1.952 3.244 14.888", "Si -1.966 3.210 17.248", "Si 1.932 3.329 7.835", "Si 3.857 4.440 8.595", "Si 3.841 4.398 10.951", "Si -1.936 5.504 11.740", "Si -1.950 5.471 14.099", "Si -0.027 6.577 14.887", "Si -0.041 6.543 17.245", "Si 0.008 6.662 7.835", "Si 5.782 1.106 8.594", "Si 5.765 1.064 10.951", "Si -0.011 2.171 11.741", "Si -0.025 2.137 14.100", "Si 1.898 3.244 14.888", "Si 1.884 3.210 17.248", "H -1.917 3.329 6.340", "H -3.842 6.662 6.340", "H 1.932 3.328 6.340", "H 0.008 6.662 6.340", "Si 1.882 0.982 18.034", "Si 1.869 0.948 20.393", "Si 3.790 2.054 21.183", "Si 3.776 2.020 23.543", "Si -1.997 3.126 24.324", "Si -2.009 3.092 26.680", "Si -0.093 4.201 27.480", "Si -0.105 4.171 29.840", "Si 1.837 5.268 30.592", "Si -0.043 4.317 18.036", "Si -0.057 4.283 20.396", "Si 1.865 5.389 21.186", "Si 1.851 5.354 23.546", "Si -3.926 6.463 24.334", "Si -3.941 6.429 26.695", "Si 1.832 0.864 27.488", "Si 1.815 0.825 29.850", "Si 3.730 1.943 30.640", "Si 5.731 0.982 18.035", "Si 5.717 0.947 20.394", "Si -0.059 2.053 21.178", "Si -0.073 2.018 23.535", "Si 1.846 3.124 24.329", "Si 1.831 3.088 26.687", "Si 3.759 4.192 27.454", "Si 3.745 4.151 29.803", "Si -2.051 5.256 30.621", "Si 3.807 4.316 18.037", "Si 3.793 4.283 20.398", "Si -1.984 5.390 21.187", "Si -1.997 5.357 23.548", "Si -0.074 6.463 24.339", "Si -0.086 6.431 26.701", "Si 5.686 0.874 27.495", "Si 5.675 0.846 29.862", "Si -0.094 1.954 30.652", "Si 1.827 5.241 32.936", "Si 3.711 6.367 33.789", "Si -0.093 -0.265 36.149", "Si 1.970 0.816 36.693", "Si 3.704 1.903 33.010", "Si -2.055 2.984 33.796", "Si 5.521 2.819 36.149", "Si -1.271 4.744 37.305", "Si -2.094 5.208 32.981", "Si -0.134 6.294 33.644", "Si 3.772 -0.395 35.949", "Si 5.567 0.590 37.121", "Si -0.100 1.926 33.022", "Si 1.804 3.067 33.851", "Si 1.923 3.088 36.249", "Si 3.862 4.234 37.132", "W 4.957 4.621 39.539", "Si 6.235 2.370 39.466", "Si 7.589 0.159 39.694", "W -0.754 5.711 41.858", "Si 0.512 3.522 41.962", "Si 1.822 1.272 41.966", "W 5.014 0.171 44.160", "Si 2.448 4.611 44.183", "Si 3.729 2.397 44.167", "W 5.034 0.206 39.633", "Si 2.432 4.667 39.592", "Si 3.734 2.377 39.673", "W 6.950 1.297 41.881", "Si 4.397 5.725 41.852", "Si 5.652 3.519 41.818", "W 1.163 2.390 44.178", "Si 2.454 0.154 44.185", "Si -0.136 4.632 44.154", "Pd 1.209 2.450 39.852", "Si 2.403 0.327 38.946", "Si -0.140 4.768 39.466", "W 3.096 3.512 41.902", "Si 4.366 1.272 41.851", "Si 1.811 5.735 41.863", "W 5.007 4.612 44.163", "Si 6.295 2.387 44.177", "Si 7.574 0.175 44.159", "Si 0.107 2.956 37.710", "W 6.929 1.273 46.452", "Si 4.367 5.710 46.453", "Si 5.642 3.502 46.455", "W 1.150 2.374 48.737", "Si 2.438 0.144 48.745", "Si -0.137 4.604 48.748", "W 3.069 3.476 51.021", "Si 4.356 1.247 51.021", "Si 1.782 5.705 51.021", "W 4.994 4.587 53.304", "Si 6.281 2.358 53.304", "Si 7.556 0.148 53.304", "W 3.079 3.495 46.455", "Si 4.368 1.266 46.457", "Si 1.793 5.724 46.456", "W 5.000 4.597 48.736", "Si 6.287 2.367 48.743", "Si 7.561 0.158 48.744", "W -0.780 5.698 51.021", "Si 0.507 3.469 51.021", "Si 1.782 1.260 51.021", "W 4.994 0.142 53.304", "Si 2.431 4.580 53.304", "Si 3.707 2.371 53.304", "W -0.769 5.717 46.454", "Si 0.517 3.490 46.465", "Si 1.794 1.277 46.464", "W 4.999 0.152 48.737", "Si 2.438 4.590 48.743", "Si 3.713 2.381 48.746", "W 6.919 1.253 51.021", "Si 4.356 5.692 51.021", "Si 5.632 3.482 51.021", "W 1.144 2.364 53.304", "Si 2.431 0.135 53.304", "Si -0.143 4.593 53.304"]}, "notes_on_the_results": {"warnings": ["At the interface r²SCAN puts Pd 1.40 eV lower in place of Si, so the main values aren't those of its lowest site.", "In r²SCAN the fit leaves WSi₂ under a mean pressure of 7.7 GPa, which can move a misfitting dopant's energy there by tenths of an eV from a relaxed film's.", "At the interface, the lowest site is a distorted one only at the higher density, and the lower density's values take an undistorted one."]}, "run_times": ["r²SCAN relaxation in our DFT code, 24 runs (148 to 149 atoms): 151 to 374 s each on 16 vCPUs (AMD EPYC).", "search of the dopant's sites with the learned potential PET-MAD (148 atoms): 427 s on 16 vCPUs (AMD EPYC).", "r²SCAN single point in our DFT code, 20 runs (2 to 149 atoms): 3 to 522 s each on 16 vCPUs (AMD EPYC).", "HSE06 single point in our DFT code, 10 runs (148 atoms): 200 to 369 s each on 32 vCPUs (AMD EPYC).", "HSE06 single point in our DFT code (2 atoms): 7 s on 16 vCPUs (AMD EPYC).", "HSE06 single point in our DFT code (3 atoms): 38 s on 16 vCPUs (AMD EPYC).", "r²SCAN relaxation in our DFT code, 4 runs (592 atoms): 787 to 1,907 s each on 60 vCPUs (Intel Xeon).", "r²SCAN single point in our DFT code, 4 runs (592 atoms): 526 to 1,269 s each on 60 vCPUs (AMD EPYC, Intel Xeon).", "r²SCAN band edges of a bulk crystal in our DFT code, 2 runs (2 atoms): 5 s each on 16 vCPUs (AMD EPYC).", "HSE06 band edges of a bulk crystal in our DFT code (2 atoms): 7 s on 16 vCPUs (AMD EPYC)."]}